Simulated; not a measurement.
{"material": "In(101) on Zr-ended CaZrO₃(010) (orthorhombic perovskite structure)", "family": "metal films on oxides and halides", "design": {"metal": "In(101)", "substrate": "CaZrO3(010):Zr"}, "interface": "In(101) on Zr-ended CaZrO₃(010) (orthorhombic perovskite structure)", "metal_structure": "body-centred tetragonal", "model": "A clean film on a clean face, at 0 K. It is strained to a common cell with at least six of its atoms to a layer, and never to a smaller one or a multiple of that, even where the two lattices match, so it usually meets the face at many different sites. The work of adhesion is the work to part them, or twice the metal's surface energy if that is less. The contact angle follows from it by the Young–Dupré equation.", "method": "r²SCAN+rVV10 with PAW at 450 eV, in the DFT code. The learned potential PET-MAD searched for the face's reconstruction and the film's placing, and DFT relaxed the lowest that it found, with the ceramic's lower half held and the film's outer layers rigid. There is no dipole correction. Each material's crystal and surface energy, and an insulator's band edges, were calculated once beforehand, and aren't among this design's timed runs.", "check_against_measurements": {"summary": "The work of adhesion was compared with published wetting, mostly read at second hand (Harding 1970, Ogino 1973, Li 1992, Gladkikh 2015, and others). Nearly all is of liquid drops, whose works were divided by 0.78, the median ratio of the liquids' measured tensions to the calculated surface energies. On 46 pairs, changes were 0.73 J/m² off, against 0.84 for predicting none, but changes of substrate alone were no better than predicting none, and Fe, Co and Ni on silica came out about 1 J/m² too low. So the least change is supported only for a change of metal. A single contact angle, fitted to all pairs, does better, at 0.60. Pairs that reacted in the laboratory were left out, though some are allowed here, such as Ti on MgO. The angle was not scored, and the height and the barrier are unchecked. Three pairs that were found later, on Y₂O₃ and BaTiO₃, were missed by 0.4 to 0.6 J/m², and leave those figures nearly as they are. Only 16 of the listed crystals were compared, so the rest are unchecked, as are films of Sb, Bi and compounds.", "properties": {"work of adhesion": {"bar": "missed, with an error in a change of 0.73 J/m² where at most 0.45 was allowed, and 73% of signs right where 80% were needed", "least_change_taken_as_resolved": "0.8 J/m²"}}, "failed": {"a work of adhesion's change between two substrates": "an error in a change of 0.68 J/m², against a bar of 0.45 and 0.60 for predicting no change"}}, "warnings": ["This face's ending names its highest atoms, or an ionic crystal's highest cation, which needn't make up its whole outer plane."], "caution": "Some of these results are doubtful; see the notes after them.", "work_of_adhesion_J_per_m2": 0.69, "work_to_part_J_per_m2": 0.69, "work_to_part_before_sides_relax_J_per_m2": 0.98, "work_to_part_by_PET_MAD_J_per_m2": 0.4, "given_back_as_sides_relax_J_per_m2": {"film": 0.14, "ceramic": 0.14}, "contact_angle_degrees": 70, "metal_surface_energy_J_per_m2": 0.52, "ceramic_surface_energy_mean_of_both_faces_J_per_m2": 1.48, "first_layer_above_highest_ceramic_atom_angstrom": 2.57, "first_layer_to_nearest_ceramic_atom": {"In–Ca": {"least_angstrom": 4.48, "mean_angstrom": 5.18, "film_atoms": 10, "film_atoms_near_the_least": 4, "near_means_within_angstrom": 0.35}, "In–O": {"least_angstrom": 2.26, "mean_angstrom": 3.14, "film_atoms": 10, "film_atoms_near_the_least": 4, "near_means_within_angstrom": 0.35}, "In–Zr": {"least_angstrom": 3.39, "mean_angstrom": 3.43, "film_atoms": 10, "film_atoms_near_the_least": 10, "near_means_within_angstrom": 0.35}}, "in_the_top_angstrom_of_a_cell_of_the_bare_face": "4 O and 2 Zr", "area_angstrom2": 96.1, "film_principal_strains": [0.0306, -0.0186], "angle_as_laid_between_film_shortest_in_plane_bond_and_face_shortest_repeat_degrees": 59.9, "k_mesh": [5, 2, 1], "electron_barrier_with_HSE06_edges_eV": 1.91, "ceramic_HSE06_gap_on_its_mesh_eV": 5.66, "barrier_range_over_the_middle_atoms_eV": 0.15, "barrier_definition": "The bulk's HSE06 conduction edge, lined up on the electrostatic potential at the slab's middle atoms, less the slab's r²SCAN+rVV10 Fermi level. The range is the span of those atoms' line-ups. That span is between single sites of a thin, relaxed slab, and isn't the mean's error. In 173 test designs the innermost atoms alone moved the mean by at most about 0.25 eV.", "bulk_HSE06_and_r2SCAN_edges_seconds_on_16_CPUs": 69, "crystals": ["CaZrO₃ is indexed in Pnma, with a = 5.755 Å, b = 7.991 Å, c = 5.565 Å, as DFT relaxed it. It started from the Crystallography Open Database's entry 1532747, which PET-MAD relaxed first."], "structure_relaxed_by_PET_MAD": {"cell_angstrom": [[0.0, 5.755, 0.0], [-16.694, 0.0, 0.0], [0.0, 0.0, 36.15]], "elements": ["Ca", "Ca", "Ca", "Ca", "Ca", "Ca", "O", "O", "O", "O", "O", "O", "O", "O", "O", "O", "O", "O", "Zr", "Zr", "Zr", "Zr", "Zr", "Zr", "O", "O", "O", "O", "O", "O", "Ca", "Ca", "Ca", "Ca", "Ca", "Ca", "O", "O", "O", "O", "O", "O", "O", "O", "O", "O", "O", "O", "Zr", "Zr", "Zr", "Zr", "Zr", "Zr", "O", "O", "O", "O", "O", "O", "Ca", "Ca", "Ca", "Ca", "Ca", "Ca", "O", "O", "O", "O", "O", "O", "O", "O", "O", "O", "O", "O", "Zr", "Zr", "Zr", "Zr", "Zr", "Zr", "O", "O", "O", "O", "O", "O", "Ca", "Ca", "Ca", "Ca", "Ca", "Ca", "O", "O", "O", "O", "O", "O", "O", "O", "O", "O", "O", "O", "Zr", "Zr", "Zr", "Zr", "Zr", "Zr", "O", "O", "O", "O", "O", "O", "In", "In", "In", "In", "In", "In", "In", "In", "In", "In", "In", "In", "In", "In", "In", "In", "In", "In", "In", "In", "In", "In", "In", "In", "In", "In", "In", "In", "In", "In", "In", "In", "In", "In", "In", "In", "In", "In", "In", "In"], "positions_angstrom": [[-8.213, 0.357, 5.663], [-2.648, 0.357, 5.663], [-13.778, 0.357, 5.663], [-11.264, 3.235, 5.663], [-5.7, 3.235, 5.663], [-0.135, 3.235, 5.663], [-7.806, 2.582, 5.5], [-2.242, 2.582, 5.5], [-13.371, 2.582, 5.5], [-6.106, 5.46, 5.5], [-0.542, 5.46, 5.5], [-11.671, 5.46, 5.5], [-9.388, 4.65, 7.01], [-3.823, 4.65, 7.01], [-14.953, 4.65, 7.01], [-10.09, 1.773, 7.01], [-4.525, 1.773, 7.01], [-15.654, 1.773, 7.01], [-8.366, 2.894, 7.43], [-2.801, 2.894, 7.43], [-13.931, 2.894, 7.43], [-11.111, 0.017, 7.43], [-5.546, 0.017, 7.43], [-16.676, 0.017, 7.43], [-7.308, 1.076, 7.862], [-1.744, 1.076, 7.862], [-12.873, 1.076, 7.862], [-6.604, 3.954, 7.862], [-1.04, 3.954, 7.862], [-12.169, 3.954, 7.862], [-8.279, 5.451, 9.476], [-2.714, 5.451, 9.476], [-13.844, 5.451, 9.476], [-5.633, 2.574, 9.476], [-0.068, 2.574, 9.476], [-11.198, 2.574, 9.476], [-8.947, 3.121, 9.471], [-3.382, 3.121, 9.471], [-14.512, 3.121, 9.471], [-10.53, 0.243, 9.471], [-4.966, 0.243, 9.471], [-16.095, 0.243, 9.471], [-6.661, 4.028, 11.0], [-1.097, 4.028, 11.0], [-12.226, 4.028, 11.0], [-7.251, 1.15, 11.0], [-1.686, 1.15, 11.0], [-12.815, 1.15, 11.0], [-11.126, 5.753, 11.458], [-5.561, 5.753, 11.458], [-16.691, 5.753, 11.458], [-8.351, 2.876, 11.458], [-2.786, 2.876, 11.458], [-13.915, 2.876, 11.458], [-10.034, 1.729, 11.929], [-4.469, 1.729, 11.929], [-15.599, 1.729, 11.929], [-9.443, 4.607, 11.929], [-3.878, 4.607, 11.929], [-15.007, 4.607, 11.929], [-8.427, 0.291, 13.473], [-2.87, 0.296, 13.466], [-13.998, 0.298, 13.471], [-11.044, 3.174, 13.465], [-5.484, 3.169, 13.473], [-16.61, 3.176, 13.471], [-7.74, 2.63, 13.477], [-2.168, 2.628, 13.486], [-13.305, 2.638, 13.489], [-6.172, 5.506, 13.477], [-0.607, 5.516, 13.49], [-11.745, 5.507, 13.487], [-9.465, 4.588, 15.029], [-3.89, 4.584, 15.001], [-15.021, 4.598, 15.023], [-10.025, 1.709, 15.002], [-4.447, 1.708, 15.027], [-15.583, 1.719, 15.019], [-8.333, 2.875, 15.458], [-2.769, 2.891, 15.462], [-13.899, 2.891, 15.465], [-11.145, 0.014, 15.462], [-5.581, -0.003, 15.459], [-0.013, 0.014, 15.466], [-7.252, 1.14, 15.932], [-1.67, 1.17, 15.982], [-12.812, 1.171, 15.962], [-6.663, 4.018, 15.935], [-1.097, 4.046, 15.958], [-12.242, 4.048, 15.982], [-8.267, 5.48, 17.542], [-2.688, 5.488, 17.566], [-13.788, 5.486, 17.558], [-5.65, 2.603, 17.544], [-0.128, 2.611, 17.558], [-11.233, 2.608, 17.563], [-8.943, 3.064, 17.484], [-3.363, 3.141, 17.5], [-14.528, 3.12, 17.515], [-10.548, 0.263, 17.501], [-4.976, 0.185, 17.481], [-16.079, 0.247, 17.513], [-6.734, 4.142, 18.976], [-1.169, 4.166, 19.0], [-12.314, 4.157, 19.019], [-7.184, 1.265, 18.966], [-1.599, 1.283, 19.019], [-12.743, 1.286, 19.003], [-11.036, 5.71, 19.447], [-5.544, 5.766, 19.417], [-16.656, 5.727, 19.421], [-8.38, 2.888, 19.42], [-2.882, 2.832, 19.448], [-13.953, 2.848, 19.424], [-10.095, 1.818, 19.872], [-4.537, 1.798, 19.668], [-15.691, 1.857, 19.858], [-9.382, 4.673, 19.683], [-3.817, 4.702, 19.858], [-14.915, 4.735, 19.85], [-17.377, 5.103, 22.666], [-19.676, 7.853, 22.786], [-20.338, 4.953, 22.1], [-23.102, 6.068, 22.636], [-24.238, 3.166, 22.679], [-27.021, 7.853, 22.12], [-27.843, 4.999, 22.754], [-30.022, 7.976, 22.713], [-31.019, 5.105, 22.041], [-16.422, 7.993, 22.013], [-18.034, 7.696, 25.318], [-19.654, 4.779, 25.298], [-21.551, 7.554, 25.193], [-22.973, 4.628, 25.297], [-24.941, 7.459, 25.248], [-26.266, 4.649, 25.26], [-28.172, 7.641, 25.321], [-29.727, 4.799, 25.27], [-31.568, 7.751, 25.285], [-16.231, 4.898, 25.368], [-16.171, 8.946, 27.95], [-17.84, 6.068, 27.95], [-19.51, 8.946, 27.95], [-21.179, 6.068, 27.95], [-22.849, 8.946, 27.95], [-24.518, 6.068, 27.95], [-26.187, 8.946, 27.95], [-27.857, 6.068, 27.95], [-29.526, 8.946, 27.95], [-31.196, 6.068, 27.95], [-18.002, 4.057, 30.65], [-19.672, 6.935, 30.65], [-21.341, 4.057, 30.65], [-23.011, 6.935, 30.65], [-24.68, 4.057, 30.65], [-26.35, 6.935, 30.65], [-28.019, 4.057, 30.65], [-29.688, 6.935, 30.65], [-31.358, 4.057, 30.65], [-16.333, 6.935, 30.65]]}, "structure_relaxed_by_DFT": {"cell_angstrom": [[0.0, 5.755, 0.0], [-16.694, 0.0, 0.0], [0.0, 0.0, 36.15]], "elements": ["Ca", "Ca", "Ca", "Ca", "Ca", "Ca", "O", "O", "O", "O", "O", "O", "O", "O", "O", "O", "O", "O", "Zr", "Zr", "Zr", "Zr", "Zr", "Zr", "O", "O", "O", "O", "O", "O", "Ca", "Ca", "Ca", "Ca", "Ca", "Ca", "O", "O", "O", "O", "O", "O", "O", "O", "O", "O", "O", "O", "Zr", "Zr", "Zr", "Zr", "Zr", "Zr", "O", "O", "O", "O", "O", "O", "Ca", "Ca", "Ca", "Ca", "Ca", "Ca", "O", "O", "O", "O", "O", "O", "O", "O", "O", "O", "O", "O", "Zr", "Zr", "Zr", "Zr", "Zr", "Zr", "O", "O", "O", "O", "O", "O", "Ca", "Ca", "Ca", "Ca", "Ca", "Ca", "O", "O", "O", "O", "O", "O", "O", "O", "O", "O", "O", "O", "Zr", "Zr", "Zr", "Zr", "Zr", "Zr", "O", "O", "O", "O", "O", "O", "In", "In", "In", "In", "In", "In", "In", "In", "In", "In", "In", "In", "In", "In", "In", "In", "In", "In", "In", "In", "In", "In", "In", "In", "In", "In", "In", "In", "In", "In", "In", "In", "In", "In", "In", "In", "In", "In", "In", "In"], "positions_angstrom": [[-8.213, 0.357, 5.663], [-2.648, 0.357, 5.663], [-13.778, 0.357, 5.663], [-11.264, 3.235, 5.663], [-5.7, 3.235, 5.663], [-0.135, 3.235, 5.663], [-7.806, 2.582, 5.5], [-2.242, 2.582, 5.5], [-13.371, 2.582, 5.5], [-6.106, 5.46, 5.5], [-0.542, 5.46, 5.5], [-11.671, 5.46, 5.5], [-9.388, 4.65, 7.01], [-3.823, 4.65, 7.01], [-14.953, 4.65, 7.01], [-10.09, 1.773, 7.01], [-4.525, 1.773, 7.01], [-15.654, 1.773, 7.01], [-8.366, 2.894, 7.43], [-2.801, 2.894, 7.43], [-13.931, 2.894, 7.43], [-11.111, 0.017, 7.43], [-5.546, 0.017, 7.43], [-16.676, 0.017, 7.43], [-7.308, 1.076, 7.862], [-1.744, 1.076, 7.862], [-12.873, 1.076, 7.862], [-6.604, 3.954, 7.862], [-1.04, 3.954, 7.862], [-12.169, 3.954, 7.862], [-8.279, 5.451, 9.476], [-2.714, 5.451, 9.476], [-13.844, 5.451, 9.476], [-5.633, 2.574, 9.476], [-0.068, 2.574, 9.476], [-11.198, 2.574, 9.476], [-8.947, 3.121, 9.471], [-3.382, 3.121, 9.471], [-14.512, 3.121, 9.471], [-10.53, 0.243, 9.471], [-4.966, 0.243, 9.471], [-16.095, 0.243, 9.471], [-6.661, 4.028, 11.0], [-1.097, 4.028, 11.0], [-12.226, 4.028, 11.0], [-7.251, 1.15, 11.0], [-1.686, 1.15, 11.0], [-12.815, 1.15, 11.0], [-11.126, 5.753, 11.458], [-5.561, 5.753, 11.458], [-16.691, 5.753, 11.458], [-8.351, 2.876, 11.458], [-2.786, 2.876, 11.458], [-13.915, 2.876, 11.458], [-10.034, 1.729, 11.929], [-4.469, 1.729, 11.929], [-15.599, 1.729, 11.929], [-9.443, 4.607, 11.929], [-3.878, 4.607, 11.929], [-15.007, 4.607, 11.929], [-8.432, 0.295, 13.48], [-2.874, 0.3, 13.469], [-14.001, 0.304, 13.476], [-11.041, 3.179, 13.468], [-5.483, 3.172, 13.479], [-16.607, 3.182, 13.475], [-7.741, 2.634, 13.463], [-2.168, 2.633, 13.471], [-13.305, 2.645, 13.475], [-6.175, 5.51, 13.462], [-0.61, 5.523, 13.474], [-11.746, 5.511, 13.471], [-9.472, 4.581, 15.014], [-3.897, 4.579, 14.98], [-15.03, 4.593, 15.0], [-10.021, 1.702, 14.979], [-4.444, 1.702, 15.01], [-15.582, 1.716, 15.0], [-8.337, 2.872, 15.45], [-2.771, 2.892, 15.451], [-13.903, 2.894, 15.456], [-11.146, 0.016, 15.453], [-5.581, -0.005, 15.449], [-0.014, 0.016, 15.454], [-7.261, 1.126, 15.907], [-1.678, 1.162, 15.962], [-12.823, 1.161, 15.936], [-6.658, 4.005, 15.91], [-1.094, 4.038, 15.934], [-12.24, 4.041, 15.963], [-8.269, 5.473, 17.532], [-2.691, 5.49, 17.559], [-13.785, 5.489, 17.551], [-5.652, 2.596, 17.532], [-0.129, 2.613, 17.546], [-11.231, 2.615, 17.56], [-8.94, 3.052, 17.466], [-3.367, 3.139, 17.477], [-14.534, 3.121, 17.491], [-10.55, 0.265, 17.478], [-4.979, 0.177, 17.462], [-16.076, 0.246, 17.489], [-6.739, 4.139, 18.948], [-1.176, 4.17, 18.977], [-12.321, 4.165, 18.995], [-7.18, 1.262, 18.942], [-1.596, 1.287, 18.996], [-12.737, 1.295, 18.982], [-11.036, 5.717, 19.422], [-5.549, 5.764, 19.398], [-16.659, 5.734, 19.39], [-8.375, 2.885, 19.402], [-2.881, 2.838, 19.418], [-13.954, 2.855, 19.396], [-10.08, 1.808, 19.868], [-4.533, 1.793, 19.646], [-15.691, 1.863, 19.832], [-9.388, 4.668, 19.649], [-3.829, 4.693, 19.844], [-14.918, 4.742, 19.828], [-17.385, 5.186, 22.67], [-19.626, 7.86, 22.76], [-20.323, 4.964, 22.081], [-23.036, 6.2, 22.667], [-24.227, 3.28, 22.685], [-26.988, 7.866, 22.118], [-27.912, 4.998, 22.725], [-29.993, 8.078, 22.689], [-31.039, 5.218, 21.999], [-16.372, 8.082, 21.992], [-18.032, 7.712, 25.289], [-19.653, 4.785, 25.255], [-21.545, 7.565, 25.17], [-22.931, 4.617, 25.27], [-25.044, 7.395, 25.17], [-26.274, 4.585, 25.223], [-28.224, 7.584, 25.252], [-29.743, 4.784, 25.229], [-31.579, 7.787, 25.232], [-16.204, 4.936, 25.332], [-16.169, 8.923, 27.912], [-17.838, 6.045, 27.912], [-19.507, 8.923, 27.912], [-21.177, 6.045, 27.912], [-22.846, 8.923, 27.912], [-24.516, 6.045, 27.912], [-26.185, 8.923, 27.912], [-27.854, 6.045, 27.912], [-29.524, 8.923, 27.912], [-31.193, 6.045, 27.912], [-18.0, 4.034, 30.612], [-19.67, 6.911, 30.612], [-21.339, 4.034, 30.612], [-23.008, 6.911, 30.612], [-24.678, 4.034, 30.612], [-26.347, 6.911, 30.612], [-28.017, 4.034, 30.612], [-29.686, 6.911, 30.612], [-31.356, 4.034, 30.612], [-16.331, 6.911, 30.612]]}, "notes_on_the_results": {"warnings": ["The first layer's atoms have moved sideways against one another by 0.9 Å in rms, so that layer has turned or rearranged under the rest of the film, and the results are for that structure. In PET-MAD this placing takes 0.40 J/m² to part, against a median of 0.38 for all 16."]}, "run_times": ["search of a film's placings with PET-MAD (160 atoms): 117 s on 16 vCPUs (AMD EPYC).", "r²SCAN+rVV10 relaxation of a slab, 5 runs (40 to 160 atoms): 71 to 852 s each on 16 vCPUs (AMD EPYC, Intel Xeon).", "r²SCAN+rVV10 levels of a slab (160 atoms): 208 s on 16 vCPUs (Intel Xeon)."]}